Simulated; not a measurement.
{"formula": "Mg3CdTe4", "space_group": "P-4m2", "property": "point defect", "of": {"defect": "Mg vacancy", "site": ["Mg", "2f", 0.5, 0.5, 0.2484]}, "method": {"name": "r²SCAN+rVV10 supercell at one k-point, searched from several starting structures in PBEsol, corrected for its size, and set against HSE06's band edges", "program": "VASP 6.6.1, with our DFT code for the band edges and the permittivity, and pydefect 0.10.1 for the correction", "known_error": "This sort of defect wasn't checked systematically, but donors' levels deeper than 0.1 eV were 0.4 eV from measured ones on average, and anion vacancies' 0.6 eV, and localised holes were up to 0.8 eV too deep; formation energies were 0.5 eV off for Schottky and Frenkel pairs, nearly all in halides, and a like calculation of neutral oxygen vacancies was 0.8 eV off."}, "notes": ["Charges from +4 to −2 were calculated, in a supercell of 48 atoms whose images lie 10.2 Å apart. There, at one mean-value k-point, away from Γ, VASP relaxed 47 defect structures with PBEsol, and then, with r²SCAN+rVV10, the best at each charge that the defect held. A relaxation stops, often at its first step in the second functional, once it is predicted to gain under 4 meV more in the first or 8 meV in the second, and that gain is counted. One that runs out of steps may have up to 50 meV left. The size correction (after Kumagai and Oba) uses a static permittivity of 7.8 to 7.9 by axis. Of two sites it is on the one that is lowest at a charge of −2, by 0.10 eV in PBEsol. Its other charges were started only there, and on another site its levels may differ.", "At a charge of 0 or above, the vacancy's holes can bond the anions around it in many ways. So further starting structures brought those anions together, or moved one towards the empty site. The most promising new structures, if any, were also relaxed in r²SCAN+rVV10, and count where it finds them clearly lower. A still lower one isn't ruled out.", "The remaining notes are on the crystal's structure and ground state.", "The gap in r²SCAN+rVV10 is typically 20 to 30% too narrow, by our tests.", "With spin–orbit coupling a gap in r²SCAN+rVV10 is usually too narrow, so it needn't be nearer the real one than the gap without."], "caution": "Some of these results are doubtful; see the notes after them.", "structure": {"cell": {"a": 4.571, "c": 12.894}, "sites": [["Mg", "1a", 0, 0, 0], ["Mg", "2f", 0.5, 0.5, 0.2484], ["Cd", "1d", 0, 0, 0.5], ["Te", "2g", 0, 0.5, 0.1243], ["Te", "2g", 0, 0.5, 0.6285]], "relaxed_in": "r²SCAN+rVV10", "starting_structure": "a calculated one, made by putting other elements into a structure from the Materials Project or the Crystallography Open Database and relaxing it with the learned potential PET-OMat"}, "values": {"host_band_gap_eV": 2.77, "stable_charges": [2, -1, -2], "transition_levels": [{"charges": "+2/-1", "above_valence_band_eV": null, "below_conduction_band_eV": null}, {"charges": "-1/-2", "above_valence_band_eV": 1.34, "below_conduction_band_eV": 1.43, "kind": "hole localised at the defect"}], "formation_energy_with_fermi_level_at_valence_band_top_eV": {"+4": 1.86, "+3": 1.27, "+2": 1.15, "0": 2.46, "-1": 2.84, "-2": 4.18}, "formation_energy_with_fermi_level_in_mid_gap_eV": 1.4, "growth_for_these_energies": {"favours_the_defect": "most", "chemical_potentials_from_elements_at_0_K_eV": {"Mg": -1.97}, "in_equilibrium_with": ["solid MgTe from the Materials Project", "solid MgTe₂ from the Materials Project"]}, "opposite_growth": {"chemical_potentials_from_elements_at_0_K_eV": {"Mg": -1.02}, "in_equilibrium_with": ["elemental Cd", "solid CdTe from the Materials Project", "solid MgTe from the Materials Project"], "adds_to_formation_energy_eV": 0.95}, "unpaired_electrons": {"+2": 0, "-1": 1, "-2": 0}, "capture_of_a_carrier": {"charge_before": -1, "captures": "electron", "zero_phonon_line_eV": 1.43, "relaxation_energy_eV": 0.46, "mean_phonon_energy_meV": 16, "huang_rhys_factor": 28.3, "classical_barrier_to_nonradiative_capture_eV": 0.51, "emission_peak_if_radiative_eV": 0.97, "emission_width_at_300_K_eV": 0.37}}, "ground_state": {"method": "r²SCAN+rVV10", "program": "our DFT code", "energy_above_hull_meV_per_atom": 2, "magnetic_order": "none"}, "notes_on_the_results": {"notes": ["Aligned by the mean electrostatic potential, HSE06's valence-band top lies 0.27 eV below r²SCAN+rVV10's, and its conduction-band bottom 0.06 eV above r²SCAN+rVV10's, whose gap is 2.44 eV with the supercell's settings. These values leave out spin–orbit coupling, which narrows the ground state's gap by 0.25 eV. Unless it is said below, a deep level stays put while those edges move, so its depth changes by that edge's shift.", "The level (+2/−1) isn't settled, since if the localised hole comes out too deep, it comes out too near the valence band. The crossing (+2/−2) doesn't depend on that, and lies 0.76 eV above the valence-band top. At the level (−1/−2) the hole is localised on a single Te (one with 2 Cd and 1 Mg neighbours). Its energy is taken from the orbital that it empties, in the distorted cell with that orbital filled, since r²SCAN would spread it out, and moves with the valence-band top from r²SCAN to HSE06.", "At a charge of −2, its 4 nearest Te (at first 2.79 Å away) move about 0.2 Å inwards. At a charge of +2, one Te atom nearby moves 3.5 Å, into the empty site, and then has 3 Te at 2.95 to 2.98 Å. At a charge of −1 the defect has the localised hole. 70% of its orbital is on one Te, with 13% in all on two more Te, up to 4.6 Å away. The first Te's bond to Mg, of 2.73 Å, lengthens by 0.10 Å, and its 2 bonds to Cd, of 2.76 Å, lengthen by 0.10 Å. The Te moves 0.49 Å relative to those neighbours.", "At a charge of 0 it or the atoms near it can rearrange, but the best such structure that was found misses being stable by 0.19 eV where it comes nearest: one Te atom nearby moves 1.0 Å towards the site, and then has 1 Te at 2.84 Å, 1 Mg at 2.85 Å and 1 Cd at 2.88 Å, while one other Te atom moves 0.8 Å.", "These energies put the crystal 2 meV per atom above its competing phases of other formulas, which is within the functional's error, so it is taken as level with them, which narrows the chemical potentials' range or fixes them.", "At a charge of −1 the defect can capture an electron from the conduction-band bottom, which frees 1.43 eV. The atoms then move, by 7.7 amu^½ Å in mass-weighted distance, and give 0.46 eV to phonons, so the emission peaks at 0.97 eV. Of that relaxation, 0.10 eV is the correction for the cell's size, mostly for the ions' polarisation beyond it. The motion and its forces are only those within the cell. By the forces that set off that motion, the phonons' mean energy is 16 meV, and so the Huang–Rhys factor is 28. That makes the band 0.20 eV wide at half its height in the cold, and 0.37 eV at 300 K. The two states' parabolas cross 0.51 eV up, which is the classical barrier to capture without light. Any error in HSE06's gap passes into these energies. Stiff modes rule the phonons' mean energy, so the Huang–Rhys factor is a lower bound. In our tests in GaN, this method's emission peaks were 0.15 to 0.9 eV too low.", "These numbers aren't settled, and are only for information. Counted from the valence-band top, the runs put the level (+2/−1) at 0.56 eV.", "With the Fermi level less than 0.68 eV below the conduction-band bottom its energy is below zero, so it would form until it had pushed the Fermi level back.", "The size correction reaches 2.5 eV, so the energy at a charge of +4 is less sure. At a charge of +2 it has in effect become Te on Mg's site beside a vacancy of Te. No barrier to that change was calculated, so a plain vacancy may persist, with other levels. Only the nearest neighbours are listed, so longer bonds may be left out. HSE06 often makes so wide a gap too narrow, by a few tenths of an eV or, in the widest, by over 2 eV, so levels may lie further from one edge or both than is given, and one just inside the true gap may be missed. The edges' error also passes into the formation energies of charged states, and of those with a shallow or localised carrier."]}, "run_times": {"this_property": ["Our DFT code, r²SCAN single point, 2 runs (8 atoms): 7 s (32 k-points) and 13 s (128 k-points) on 4 vCPUs (Intel Xeon).", "Our DFT code, r²SCAN single point with band energies, 3 runs (8 atoms): from 9 s (32 k-points, bands at 3 k-points) to 15 s (147 k-points, bands at 4 k-points) on 4 vCPUs, summing to 38 s.", "Our DFT code, HSE06 single point with band energies (8 atoms, 36 k-points, bands at 2 k-points): 54 s on 16 vCPUs (AMD EPYC).", "Our DFT code, r²SCAN DFPT Γ-point phonons, permittivity and Born charges with their ground state (8 atoms, 72 k-points, further k-points of its own for the field's response): 49 s on 16 vCPUs (AMD EPYC).", "pydefect, finite-size charge corrections, 49 runs: 2 to 4 s each on 4 vCPUs, summing to 2.0 min.", "Its runs, timed or not, include those on the perfect crystal, and any on an element, but not those behind its hull of competing phases."]}}